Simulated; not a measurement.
{"formula": "C4H2Cl2N4O2", "space_group": "C2/c", "property": "point defect", "of": {"defect": "C vacancy", "site_is_one_of": [["C", "8f", 0.1128, 0.4314, 0.1173], ["C", "8f", 0.1426, 0.3839, 0.6735], ["C", "8f", 0.1639, 0.3381, 0.0718], ["C", "8f", 0.2523, 0.3869, 0.6317]]}, "method": {"name": "HSE06 supercell at one k-point, with the atoms held where r²SCAN+rVV10 left them after a search in PBEsol, and corrected for its size", "program": "VASP 6.6.1, with our DFT code for the band gap and the permittivities, our DFT code for the search for higher spins, and pydefect 0.10.1 for the correction"}, "notes": ["Charges from +2 to −4 were calculated, in a supercell of 112 atoms whose images lie 9.3 Å apart. There, at one mean-value k-point, away from Γ, VASP relaxed 33 defect structures with PBEsol, and then, with r²SCAN+rVV10, the best at each charge that the defect held. A relaxation stops, often at its first step in the second functional, once it is predicted to gain under 4 meV more in the first or 8 meV in the second, and that gain is counted. One that runs out of steps may have up to 50 meV left. The size correction (after Kumagai and Oba) uses a static permittivity of 2.9 to 4.5 by axis. Of the four sites that C has, only three were calculated.", "Only the nearest neighbours are listed, so longer bonds may be left out.", "The remaining notes are on the crystal's structure and ground state.", "In a crystal of molecules, the gap in r²SCAN+rVV10 was typically 35 to 45% narrower than by G₀W₀ in our tests."], "caution": "Some of these results are doubtful; see the notes after them.", "structure": {"cell": {"a": 17.511, "b": 6.495, "c": 13.884, "beta": 115.71}, "sites": [["C", "8f", 0.1128, 0.4314, 0.1173], ["C", "8f", 0.1426, 0.3839, 0.6735], ["C", "8f", 0.1639, 0.3381, 0.0718], ["C", "8f", 0.2523, 0.3869, 0.6317], ["H", "8f", 0.0979, 0.0745, 0.0115], ["H", "8f", 0.1874, 0.1211, 0.9858], ["O", "8f", 0.0212, 0.4501, 0.3926], ["O", "8f", 0.022, 0.1569, 0.0758], ["N", "8f", 0.0335, 0.3415, 0.1002], ["N", "8f", 0.148, 0.1618, 0.0195], ["N", "8f", 0.2132, 0.2932, 0.6827], ["N", "8f", 0.2334, 0.4405, 0.0784], ["Cl", "8f", 0.0934, 0.2628, 0.7404], ["Cl", "8f", 0.1593, 0.238, 0.3646]], "relaxed_in": "r²SCAN+rVV10", "starting_structure": "a measured one from the Crystallography Open Database"}, "values": {"host_band_gap_eV": 3.5, "stable_charges": [1, 0, -2], "further_charges_may_be_stable": true, "transition_levels": [{"charges": "+1/0", "above_valence_band_eV": 0.84, "below_conduction_band_eV": 2.66}, {"charges": "0/-2", "above_valence_band_eV": null, "below_conduction_band_eV": null}]}, "ground_state": {"method": "r²SCAN+rVV10", "program": "our DFT code", "energy_above_hull_meV_per_atom": 369, "magnetic_order": "none"}, "notes_on_the_results": {"notes": ["VASP then ran HSE06 on four of the defect's structures and on the perfect cell, with the atoms held. Those are the states that were stable in r²SCAN or might become so, and the hybrid hasn't tested any other charge. The valence-band top is the perfect cell's highest level, moved by r²SCAN's step from its k-point to the true top, and the gap of 3.5 eV is HSE06's by our DFT code.", "A hybrid can put a charge's structures and spins in another order than r²SCAN+rVV10 does, and tends to favour bonds between anions. So any other one that r²SCAN+rVV10 had relaxed was to be repeated too, if by r²SCAN+rVV10's differences of energy it would come within 0.2 eV of being stable in HSE06, within 0.5 eV at a charge that HSE06 hadn't yet run, or within 0.8 eV where it has more such bonds than r²SCAN+rVV10's choice. None came so near.", "As the Fermi level rises through the gap, the defect's charge goes from +1 to 0, then −2. (+1/0) lies 0.84 eV above the valence-band top and 2.66 eV below the conduction-band bottom. A charge between 0 and −2 may be stable too.", "At a charge of −2, one Cl atom nearby moves 2.5 Å away from the site, and then has 1 H at 2.44 Å and 1 Cl at 2.90 Å, and 3 atoms have between them formed 1 C–N bond of 1.36 Å and 1 C–C bond of 1.43 Å. At a charge of 0, one O atom nearby moves 1.8 Å towards the site, and then has 1 C at 1.35 Å and 1 N at 1.52 Å, and 4 atoms have between them formed 1 C–N bond of 1.32 Å and 1 C–O bond of 1.35 Å. At a charge of +1, with one unpaired electron and 76% of the atoms' spin on one O and one N, one O atom nearby moves 1.6 Å towards the site, and then has 1 C at 1.37 Å and 1 N at 1.45 Å, and 4 atoms have between them formed 1 C–O bond of 1.37 Å and 1 C–N bond of 1.40 Å.", "Where a closed shell's last filled and first empty orbitals lay close in energy and were at least partly localised, our DFT code relaxed it in r²SCAN+rVV10 both without spin and as a triplet. For the charge of −2, where they lay 0.19 eV apart, the triplet puts an electron into the conduction band, and so isn't counted as a state of the defect; its total energy is 0.74 eV higher than the closed shell's. The triplet at −2 was not run in HSE06. No state with opposed spins and no net moment was sought.", "At a charge of +1, HSE06 leaves a force of 0.9 eV/Å, net of any in the perfect cell, on an atom, so that state might gain up to some tenths of an eV by relaxing.", "At a charge of +2, 0 and −2 at least one starting structure didn't settle, or rearranged the whole cell, and is left out. It didn't settle on every site, so a lower one may have been missed. At the higher charges, the vacancy's holes can bond the anions around it in many ways. So further starting structures brought those anions together, or moved one towards the empty site. The most promising new structures, if any, were also relaxed in r²SCAN+rVV10, and count where it finds them clearly lower. A still lower one isn't ruled out. That near the conduction-band bottom, and at so high a charge, (0/−2) may not lie in the gap at all, given the error of the correction for the cell's size.", "In the study in r²SCAN, the last electron at a charge of −2 is bound hardly more deeply, if at all, than one that traps itself in the perfect crystal, which gains 0.31 eV with its self-interaction avoided. So it may belong or pass to the host, and that charge may not be stable. HSE06 often makes so wide a gap too narrow, by a few tenths of an eV or, in the widest, by over 2 eV, so levels may lie further from one edge or both than is given, and one just inside the true gap may be missed.", "At one or more charges, the potentials at the distant atoms, on which the correction for the supercell's size is aligned, disagree among themselves. So that correction is unusually uncertain there, and the values that it's likeliest to spoil aren't given.", "The remaining notes are on the crystal's structure and ground state.", "Its volume ends 7% smaller than in the measured structure from which it began. The calculation leaves out thermal and zero-point expansion."], "on_the_method": {"known_error": "This sort of defect wasn't checked systematically, but donors' levels deeper than 0.1 eV were 0.3 eV from measured ones on average, and anion vacancies' 0.5 eV."}}, "run_times": {"this_property": ["Our DFT code, r²SCAN single point, 2 runs (56 atoms): 17 s (24 k-points) and 31 s (72 k-points) on 16 vCPUs (Intel Xeon).", "Our DFT code, r²SCAN single point with band energies, 4 runs (56 atoms): from 8 s (24 k-points, bands at 10 k-points) to 28 s (24 k-points, bands at 52 k-points) on 16 vCPUs, summing to 70 s.", "Our DFT code, HSE06 single point with band energies (56 atoms, 16 k-points, bands at 2 k-points): 7.0 min on 32 vCPUs (AMD EPYC).", "Our DFT code, r²SCAN DFPT Γ-point phonons, permittivity and Born charges with their ground state (56 atoms, 24 k-points, further k-points of its own for the field's response): 4.6 min on 16 vCPUs (Intel Xeon).", "pydefect, finite-size charge corrections, 34 runs: 2 to 4 s each on 4 vCPUs, summing to 90 s.", "Our DFT code, r²SCAN+rVV10 relaxation of a supercell's atoms, to compare its spins, 2 runs (111 atoms, 1 k-point): 2.9 min (4 steps) and 39 min (spin-polarised, 14 steps) on 4 vCPUs (Intel Xeon).", "Its runs, timed or not, include those on the perfect crystal, and the semilocal search for the defect's structures."]}}